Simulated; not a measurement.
{"formula": "Ti3Zn2Ga", "space_group": "Cmmm", "property": "relaxed structure and formation energy", "method": {"name": "r²SCAN", "program": "dft", "known_error": "On alloys and other crystals with few anions or none in our tests, it missed measured formation enthalpies by 0.05 eV per atom and volumes by 1.5% on average. Its competing phases and elements may have used any of our builds. Put on one zero, their energies agreed within 0.13 meV per atom in nine of ten, but about one magnetic run in fifty ended in another state."}, "notes": ["A learned potential took the relaxation's first steps, and DFT finished it. No distortion of lower symmetry was looked for, except any that an order of spins or orbitals brings, so the crystal may be unstable against one.", "The hull is built from a list of measured and predicted phases of these elements, in the same method. Most of those were relaxed by a learned potential and then loosely by DFT, which in a few left the potential's cell as it was.", "In our tests the cohesive energies of 22 transition metals missed by 0.4 eV per atom on average, and a compound carries its elements' errors in proportion.", "The states at the Fermi level are averaged over about 0.1 eV.", "A label such as Ti1 counts that element's sites, in the structure's order.", "The formation energy is relative to ω-Ti (lower in r²SCAN than its usual form), hcp Zn and α-Ga.", "Our list of phases has no other structure of this formula, so none was compared.", "r²SCAN can give a metal moments that are too large, or that the real one lacks, and can choose the wrong order."], "values": {"formation_energy_eV_per_atom": -0.369, "energy_above_hull_meV_per_atom": 12, "cohesive_energy_eV_per_atom": 3.67, "band_gap_eV": 0.0, "states_at_fermi_level_per_eV_per_atom": 0.43, "unenhanced_sommerfeld_coefficient_mJ_per_K2_per_mol_of_atoms": 1.02, "density_g_per_cm3": 6.16, "volume_Å3_per_atom": 15.46, "magnetic_order": "antiferromagnetic", "kind_of_order_is_decided_in_this_method": true, "net_moment_μB_per_formula_unit": 0.0, "dimensions_of_bonding": 3, "is_polar": false, "nearest_neighbours_Å": {"Ti–Zn": 2.77, "Ti–Ga": 2.79}, "neighbours": {"Ti1": "4 Ga at 2.79 Å, 4 Zn at 2.80 Å and 4 Ti at 2.82 Å [cuboctahedron]", "Ti2": "6 Zn (2 at 2.77 and 4 at 2.79 Å), 2 Ga at 2.79 Å and 4 Ti (2 at 2.81 and 2 at 2.82 Å) [cuboctahedron]", "Zn": "8 Ti (2 at 2.77, 4 at 2.79 and 2 at 2.80 Å), 2 Zn at 2.79 Å and 2 Ga at 2.83 Å [cuboctahedron]", "Ga": "8 Ti at 2.79 Å and 4 Zn at 2.83 Å [cuboctahedron]"}, "shortest_distances_of_other_pairs_Å": {"Ga–Ga": 3.9}, "lowest_mixture_of_other_formulas": [{"formula": "Ti5Ga3", "space_group": "I4/mcm", "share_of_atoms": 0.444, "formation_energy_eV_per_atom": -0.507, "structure_is_from": "the Materials Project"}, {"formula": "TiZn2", "space_group": "P6_3/mmc", "share_of_atoms": 0.333, "formation_energy_eV_per_atom": -0.29, "structure_is_from": "the Materials Project"}, {"formula": "TiZn", "space_group": "P4/mmm", "share_of_atoms": 0.222, "formation_energy_eV_per_atom": -0.263, "structure_is_by_analogy": true}], "energy_above_that_mixture_meV_per_atom": 12}, "structure": {"cell": {"a": 3.981, "b": 11.938, "c": 3.905}, "sites": [["Ti", "2a", 0, 0, 0], ["Ti", "4i", 0, 0.3331, 0], ["Zn", "4j", 0, 0.1682, 0.5], ["Ga", "2c", 0.5, 0, 0.5]], "relaxed_in": "r²SCAN", "before_relaxation": {"source": "a calculated one from the Alexandria database", "space_group": "Cmmm", "cell": {"a": 4.003, "b": 12.002, "c": 3.886}, "sites": [["Ti", "2a", 0, 0, 0], ["Ti", "4i", 0, 0.3339, 0], ["Zn", "4j", 0, 0.1686, 0.5], ["Ga", "2c", 0.5, 0, 0.5]]}}, "notes_on_the_results": {"notes": ["The relaxed crystal is itself among the listed phases, one from Alexandria."]}, "run_times": {"relaxation_and_ground_state": ["The learned potential PET-MAD, first guess at the structure, which DFT may not use (6 atoms): 10 s on 4 vCPUs (Intel Xeon).", "r²SCAN single point, 18 runs: from 7 s (6 atoms, 120 k-points, spin-polarised) to 57 s (12 atoms, 486 k-points, spin-polarised) on 4 vCPUs, summing to 5.4 min.", "r²SCAN single point, 3 runs (spin-polarised, light settings): from 8 s (12 atoms, 270 k-points) to 15 s (12 atoms, 200 k-points) on 16 vCPUs (AMD EPYC), summing to 34 s.", "r²SCAN relaxation, 2 runs (spin-polarised, 5 steps): 57 s (12 atoms, 245 k-points) and 63 s (6 atoms, 400 k-points) on 4 vCPUs.", "r²SCAN relaxation (6 atoms, 972 k-points, spin-polarised, 4 steps): 4 s on one H100 GPU.", "r²SCAN relaxation, 3 runs (spin-polarised, 4 steps): from 19 s (12 atoms, 486 k-points) to 30 s (12 atoms, 540 k-points) on 16 vCPUs, summing to 69 s.", "r²SCAN single point, 2 runs (12 atoms, spin-polarised, light settings): 34 s (189 k-points) and 73 s (200 k-points) on 4 vCPUs.", "r²SCAN single point (12 atoms, 200 k-points, spin-polarised, light settings): 19 s on 16 vCPUs (AMD EPYC).", "r²SCAN single point with band energies (12 atoms, 540 k-points, bands at 204 k-points, spin-polarised): 83 s on 4 vCPUs (Intel Xeon 6975P-C).", "Together these used 76 vCPU-minutes and 4 s of an H100."]}}